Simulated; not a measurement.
{"formula": "CaFe4Ga8", "space_group": "I4/mmm", "property": "plasma frequency and Fermi velocity", "method": {"name": "r²SCAN", "program": "The DFT code and BoltzTraP2 26.3.1", "known_error": "In our tests on 28 metals, its plasma frequencies missed the measured ones by 13% in the median and were mostly too high, most of all in the magnets Fe and FeSn, at 1.7 and 2.6 times the measured."}, "notes": ["BoltzTraP2 interpolated the bands from 714 irreducible k-points. The sums over the Fermi surface are at 300 K, without spin–orbit coupling. The plasma frequency is Drude's, unscreened. All electrons are taken to have one mean free path λ, which isn't calculated. Correlations that make electrons heavier are left out.", "These are the figures of the magnetic order that is given, and can change much with that order.", "The remaining notes are on the crystal's structure and ground state.", "r²SCAN puts the magnetic metals Cr, Fe and Co too low in energy beside many of their compounds, so one that has been made can seem unstable, most of all where that element is among its competing phases.", "r²SCAN can give a metal moments that are too large, or that the real one lacks, and can choose the wrong order."], "values": {"plasma_frequency_eV": 4.24, "rms_fermi_velocity_1e5_m_per_s": 4.63, "resistivity_times_mean_free_path_1e-16_ohm_m2": 14.6, "lowest_plasma_frequency_eV": 3.7, "highest_plasma_frequency_eV": 4.48, "resistivity_times_mean_free_path_along_best_axis_1e-16_ohm_m2": 13.4, "resistivity_times_mean_free_path_along_worst_axis_1e-16_ohm_m2": 17.6, "spin_polarisation_of_current_percent": 26}, "structure": {"cell": {"a": 8.768, "c": 5.072}, "sites": [["Ca", "2a", 0, 0, 0], ["Fe", "8f", 0.25, 0.25, 0.25], ["Ga", "8i", 0.3333, 0, 0], ["Ga", "8j", 0.2701, 0.5, 0]], "relaxed_in": "r²SCAN", "starting_structure": "a calculated one from the Alexandria database"}, "ground_state": {"method": "r²SCAN", "program": "dft", "energy_above_hull_meV_per_atom": 39, "magnetic_order": "ferromagnetic"}, "notes_on_the_results": {"notes": ["The plasma frequency is 4.48 eV in the ab plane and 3.70 along c, with a root mean square of 4.24.", "The resistivity times λ is 13.4 × 10⁻¹⁶ Ω m² in the ab plane and 17.6 along c, with a harmonic mean of 14.6.", "The mean plasma frequency is 3.36 eV for the majority spin and 2.58 eV for the minority spin, which add in squares. In these sums the two spins have 0.15 and 0.33 states per eV and atom, with root-mean-square velocities of 6.56 and 3.40 × 10⁵ m/s. With one relaxation time, the current's spin polarisation is 26%, in favour of the majority spin."]}, "run_times": {"this_property": ["r²SCAN single point with band energies, 8 runs (13 atoms, 640 k-points, spin-polarised): from 31 s (bands at 46 k-points) to 66 s (bands at 320 k-points) on 16 vCPUs (AMD EPYC), summing to 6.4 min.", "BoltzTraP2, band interpolation and Boltzmann transport, 4 runs (13 atoms): from 8 s (12 bands, 46 irreducible k-points) to 19 s (14 bands, 714 irreducible k-points) on 4 vCPUs (AMD EPYC), summing to 49 s.", "Together these used 1.8 vCPU-hours."]}}